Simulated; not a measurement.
{"formula": "Rb6Cu2O5", "space_group": "Cm", "property": "refractive index and optical absorption", "method": {"name": "r²SCAN by independent particles, moved to HSE06's gap, without excitons, local fields, phonons or spin–orbit coupling", "program": "dft", "known_error": "We have no test on magnets, and in our tests on 54 other crystals with direct gaps over 1.2 eV, it missed the refractive index measured below the gap by 3% on average."}, "notes": ["The onsets share the error of HSE06's gap. In our tests on nine magnetic oxides of copper, HSE06's gap was always wider than the measured one, by 1.4 eV on average.", "Coordinates of k are in the reciprocal axes of the conventional cell.", "The remaining notes are on the crystal's structure and ground state.", "r²SCAN binds monovalent Cu in oxides too weakly against divalent Cu and the metal, by about 0.1 eV for each Cu atom in our test against measurement. So it makes Cu₂O unstable against CuO and Cu, though the real one is stable.", "r²SCAN can choose the wrong magnetic order, or give one to a crystal that really has none."], "caution": "Some of these results are doubtful; see the notes after them.", "values": {"refractive_index_at_long_wavelengths": 1.85, "electronic_permittivity": 3.41, "refractive_index_at_589_nm": 2.01, "refractive_index_at_589_nm_by_polarisation": {"at 40° from c": 1.71, "along b": 1.86, "at 44° from a": 2.39}, "birefringence_at_long_wavelengths": 0.38, "birefringence_at_589_nm": 0.676, "abbe_number": null, "onset_of_direct_absorption_at_1_per_μm_eV": 2.75, "onset_above_band_gap_eV": 0.0, "onset_of_direct_absorption_at_10_per_μm_eV": 2.8, "direct_absorption_at_589_nm_per_μm": 0, "efficiency_of_an_ideal_solar_cell_0.5_μm_thick_by_direct_absorption_percent": 7.6}, "structure": {"cell": {"a": 7.072, "b": 11.809, "c": 6.799, "beta": 93.7}, "sites": [["Rb", "2a", 0, 0, 0], ["Rb", "2a", 0.2912, 0, 0.6251], ["Rb", "4b", 0.1368, 0.2902, 0.7936], ["Rb", "4b", 0.148, 0.2643, 0.2982], ["Cu", "2a", 0.4399, 0, 0.1339], ["Cu", "2a", 0.8417, 0, 0.5005], ["O", "2a", 0.6017, 0, 0.3597], ["O", "4b", 0.3333, 0.128, 0.0136], ["O", "4b", 0.4358, 0.3581, 0.5614]], "relaxed_in": "r²SCAN", "starting_structure": "a calculated one from the Open Quantum Materials Database"}, "ground_state": {"method": "r²SCAN", "program": "dft", "energy_above_hull_meV_per_atom": 35, "magnetic_order": "ferromagnetic", "kind_of_order_is_decided_in_this_method": false}, "notes_on_the_results": {"notes": ["Every transition is moved up by 1.78 eV, which makes the least direct gap 2.75 eV, as in HSE06. That is also its band gap.", "The transition across r²SCAN's least direct gap, at a point near k = (0, 0.58, 0), is weak: its Kane energy 2|p|²/m is 0.14 eV, as a mean over polarisations. No transition at that point up to 3.0 eV higher has a mean Kane energy of 1 eV. But absorption is strong just above that gap, so the transition across the least direct gap doesn't describe the edge.", "The polarisations' onsets lie close together: their spread, from where one reaches 1 per μm to where all do, is 0.06 eV.", "Up to 10 eV, the mean ε₂, smoothed by 0.1 eV, has 6 peaks, of which the lowest in energy and the most prominent are 5.6 at 2.9 eV, 1.7 at 3.4 eV, 1.8 at 4.3 eV and 2.8 at 6.4 eV.", "The mean index rises by 0.2778 from 656 to 486 nm, for an Abbe number of 3.6, which doesn't count, since the crystal absorbs at or near those wavelengths.", "Sunlight (AM1.5G) offers 3.6 mA/cm² above the band gap of 2.75 eV, of which a film 500 nm thick on a mirror, with no reflection at its front, absorbs 3.4. With only the radiative loss of a perfect absorber with that gap, a film's efficiency would be 7.6%. That is as uncertain as the absorption near the edge.", "The shift exceeds the gap that it corrects, so the strength of the absorption near the edge is uncertain. Where that absorption is strong, the index is uncertain too, even at long wavelengths. In a magnet one shift for all transitions is crude, and those within an ion's own shell, which colour many such crystals, are missing.", "The remaining notes are on the crystal's structure and ground state.", "The magnetic order is undecided, since the lowest states are too close to rank with confidence.", "The gap depends on the order: in r²SCAN and on the same k-points, another state, with opposed spins and no net moment, has a gap that is 0.07 eV wider.", "Without a U, the gap in r²SCAN of a compound with moments on an open d shell can be several times too narrow."]}, "run_times": {"this_property": ["HSE06 single point with band energies (13 atoms, 3×3×3 k-mesh, bands at 11 k-points, spin-polarised): 60 s on 16 vCPUs (Intel Xeon).", "r²SCAN single point with independent-particle optics (13 atoms, 160 k-points, 40-point k-mesh for the optics, 116 bands, k·p interpolation between the k-points, spin-polarised): 81 s on 16 vCPUs (Intel Xeon).", "r²SCAN single point with independent-particle optics (13 atoms, 160 k-points, 1 k-point for the optics, 19 empty bands, spin-polarised): 62 s on 16 vCPUs (Intel Xeon).", "Together these used 54 vCPU-minutes."]}}